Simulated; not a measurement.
{"formula": "BaCu(SeO3)2", "space_group": "P2_1/c", "property": "refractive index and optical absorption", "method": {"name": "r²SCAN by independent particles, moved to HSE06's gap, without excitons, local fields, phonons or spin–orbit coupling", "program": "dft", "known_error": "We have no test on magnets, and in our tests on 54 other crystals with direct gaps over 1.2 eV, it missed the refractive index measured below the gap by 3% on average."}, "notes": ["The onsets share the error of HSE06's gap. In our tests on nine magnetic oxides of copper, HSE06's gap was always wider than the measured one, by 1.4 eV on average.", "Coordinates of k are in the reciprocal axes of the conventional cell.", "The remaining notes are on the crystal's structure and ground state.", "A real form can lie above another if it is made at high pressure or temperature. DFT can also misrank two forms, as r²SCAN puts rutile above anatase, and hcp Co above bcc.", "r²SCAN binds monovalent Cu in oxides too weakly against divalent Cu and the metal, by about 0.1 eV for each Cu atom in our test against measurement. So it makes Cu₂O unstable against CuO and Cu, though the real one is stable.", "r²SCAN can choose the wrong magnetic order, or give one to a crystal that really has none."], "caution": "Some of these results are doubtful; see the notes after them.", "structure": {"cell": {"a": 5.301, "b": 13.246, "c": 8.914, "beta": 89.95}, "sites": [["Ba", "4e", 0.2295, 0.201, 0.3089], ["Cu", "4e", 0.2265, 0.6332, 0.9011], ["Se", "4e", 0.2656, 0.6381, 0.5357], ["Se", "4e", 0.3118, 0.0091, 0.7096], ["O", "4e", 0.0849, 0.7294, 0.4515], ["O", "4e", 0.2055, 0.593, 0.1096], ["O", "4e", 0.2162, 0.1148, 0.6232], ["O", "4e", 0.2842, 0.6953, 0.7088], ["O", "4e", 0.3705, 0.5048, 0.8306], ["O", "4e", 0.4431, 0.1607, 0.0287]], "relaxed_in": "r²SCAN", "starting_structure": "a calculated one from the Materials Project"}, "values": {"refractive_index_at_long_wavelengths": 1.82, "electronic_permittivity": 3.32, "refractive_index_at_589_nm": 1.85, "refractive_index_at_589_nm_by_polarisation": {"nearly perpendicular to the bc plane": 1.84, "at 4° from c": 1.86, "along b": 1.87}, "birefringence_at_long_wavelengths": 0.026, "birefringence_at_589_nm": 0.034, "abbe_number": 35, "onset_of_direct_absorption_at_1_per_μm_eV": 4.26, "onset_above_band_gap_eV": 0.76, "onset_of_direct_absorption_at_10_per_μm_eV": 4.5, "direct_absorption_at_589_nm_per_μm": 0, "efficiency_of_an_ideal_solar_cell_0.5_μm_thick_by_direct_absorption_percent": 0.0}, "ground_state": {"method": "r²SCAN", "program": "dft", "energy_above_hull_meV_per_atom": 6, "magnetic_order": "ferromagnetic", "kind_of_order_is_decided_in_this_method": false}, "notes_on_the_results": {"notes": ["Every transition is moved up by 2.22 eV, which makes the least direct gap 3.89 eV, as in HSE06. The band gap in HSE06 is 3.50 eV, and without a phonon or the flip of a spin nothing is absorbed between the two.", "The transition across r²SCAN's least direct gap, at a point near k = (0.49, 0, −0.11), is forbidden or nearly so: its Kane energy 2|p|²/m is under 0.01 eV. The first transition at that point whose mean Kane energy is 1 eV or more lies 2.49 eV higher.", "Direct absorption that is under 1 per μm, but can still matter in a thick piece, begins at the least direct gap of 3.89 eV.", "Some polarisation reaches 1 per μm at 4.00 eV, and each has done so by 4.28 eV. But they don't all reach it at once until 4.53 eV.", "Up to 11 eV, the mean ε₂, smoothed by 0.1 eV, has peaks of 1.1 at 4.6 eV, 0.91 at 5.7 eV, 1.2 at 6.4 eV and 3.4 at 9.5 eV.", "The shift exceeds the gap that it corrects, so the strength of the absorption near the edge is uncertain. Where that absorption is strong, the index is uncertain too, even at long wavelengths. In a magnet one shift for all transitions is crude, and those within an ion's own shell, which colour many such crystals, are missing.", "The remaining notes are on the crystal's structure and ground state.", "The crystal lies 6 meV per atom above another structure of this formula, a measured one (COD 1529833) in space group C2/c.", "The magnetic order is undecided, since the lowest states are too close to rank with confidence.", "Without a U, the gap in r²SCAN of a compound with moments on an open d shell can be several times too narrow."]}, "run_times": {"this_property": ["HSE06 single point with band energies (40 atoms, 12 k-points, bands at 8 k-points, spin-polarised): 94 s on 32 vCPUs (AMD EPYC).", "r²SCAN single point with independent-particle optics (40 atoms, 72 k-points, 345 bands, k·p interpolation between the k-points, spin-polarised): 3.2 min on 16 vCPUs (AMD EPYC).", "r²SCAN single point with independent-particle optics (40 atoms, 72 k-points, 1 k-point for the optics, 79 empty bands, spin-polarised): 2.8 min on 16 vCPUs (AMD EPYC).", "Together these used 2.4 vCPU-hours."]}}